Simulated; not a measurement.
{"formula": "Cu2AgGa", "space_group": "Pmmn", "property": "optical response and colour of a metal", "method": {"name": "r²SCAN", "program": "dft", "known_error": "In our tests on 21 metals, its reflectance near 633 nm missed the measured one by 4 percentage points in the median, but by 19 to 28 in copper, TiN and AuAl₂, and in an earlier test by 38 in VN."}, "notes": ["The spectrum is that of independent particles, without local fields or spin–orbit coupling. The free electrons' damping isn't calculated, but taken as 0.1 eV. The transitions between bands are smeared by 0.1 eV, and their lifetimes, which would smooth peaks and dips, are left out.", "A reflectance is a flat surface's at normal incidence, and the colour is that of its mirror reflection in daylight. They and ε are means over polarisations. The film is free-standing and has that mean ε, and the sunlight is AM1.5G. The sphere is far smaller than the wavelength, and a value for a range is a mean over photon energy. The dip is the lowest clear local minimum from 390 to 750 nm, and its place is only rough.", "r²SCAN puts the filled d bands of Cu and Ag too high, so any transitions from them begin too low, in a true metal by some tenths of an eV.", "The lowest plasmon is taken as the first energy at which ε₁ rises through zero with an ε₂ under 2, or under 5 if that zero is sharp. The strongest peak of energy loss can lie far higher. Over 8 eV ε₁ often grazes zero, so the plasmon can be many eV wide, and another zero could have counted. Its energy hasn't been tested against measurement."], "structure": {"origin_choice": 2, "cell": {"a": 4.248, "b": 5.427, "c": 4.794}, "sites": [["Cu", "4e", 0.25, 0.0084, 0.1533], ["Ag", "2a", 0.25, 0.25, 0.6494], ["Ga", "2b", 0.25, 0.75, 0.7099]], "relaxed_in": "r²SCAN", "starting_structure": "a calculated one from the Open Quantum Materials Database"}, "values": {"unscreened_plasma_energy_of_free_electrons_eV": 7.78, "least_unscreened_plasma_energy_over_polarisations_eV": 6.85, "polarisation_of_plasmon_and_onset": "along a", "lowest_plasmon_eV": 12.93, "interband_onset_eV": null, "reflectance_percent": {"450 nm": 41, "550 nm": 71, "633 nm": 84, "650 nm": 85}, "permittivity_at_633_nm": {"ε1": -15, "ε2": 6.5}, "dip_in_reflectance": {"wavelength_nm": 480, "reflectance_percent": 37}, "interband_ε2": {"0.5 eV": 52, "0.75 eV": 34, "1 eV": 26, "1.25 eV": 18, "1.5 eV": 11, "2 eV": 5.4, "3 eV": 13, "5 eV": 4.9}, "plasmonic_quality_−ε1/ε2_at_633_nm": 2.3, "colour_CIELAB": {"L*": 86, "a*": 7, "b*": 27, "C*": 28}, "sunlight_absorbed_by_an_opaque_piece_percent": 23, "daylight_through_a_10_nm_film_percent": 50, "width_of_hyperbolic_range_eV": 0.0, "absorption_of_a_small_sphere_in_water_um2_per_um3": {"400 to 700 nm": 24, "700 to 1350 nm": 1.8}, "mean_interband_ε2_from_800_to_2500_nm": 26}, "ground_state": {"method": "r²SCAN", "program": "dft", "energy_above_hull_meV_per_atom": 85, "magnetic_order": "none"}, "notes_on_the_results": {"notes": ["The free electrons' plasma energy is 7.78 eV (8.8 along a, 7.6 along b and 6.9 along c). The plasmon is given for light polarised along a, where the crystal conducts best. That polarisation's ε₁ first rises through zero at 2.50 eV, but with an ε₂ of 5.6 that is too damped to count as a plasmon. The lowest zero that is sharp, or has little loss, is the plasmon at 12.93 eV.", "Up to 8 eV, the mean ε₂ of the transitions between bands has a local peak of 13 at 3.0 eV. For light polarised along a, the ε₂ of the transitions between bands is already over 1 at 0.3 eV, the lowest energy that is looked at, so no onset is given. A clear window, in which it stays under 1 just above the plasmon, is looked for only where the plasmon lies under 5 eV.", "At 633 nm, by axis, ε is −13 + 3.2i along a, −15 + 4.7i along b and −15 + 12i along c. Depending on the polarisation, it reflects 89% along a, 87% along b and 76% along c, a contrast of 13 points.", "Between 0.5 and 5 eV, a small sphere of it in water absorbs with its most prominent peak at 2.37 eV, where its cross-section for each volume is 52 μm² per μm³ and ε is −2.8 + 3.8i for the polarisation that absorbs most. By 5 eV that cross-section has risen further, to 105. The sphere's plasmon needs ε₁ near −3.5 and a small ε₂.", "From 2.50 eV to 2.99 eV, ε₁ is negative for one polarisation and positive for another. But to count as hyperbolic it has to be larger in size than ε₂ in both, and no such range is 0.05 eV wide. Within that stretch it comes nearest at 2.88 eV, where ε is 0.77 + 12i along a, 2.7 + 13i along b and −2.6 + 13i along c."]}, "run_times": {"this_property": ["r²SCAN single point with independent-particle optics (8 atoms, 560 k-points, 280-point k-mesh for the optics, 107 bands, k·p interpolation between the k-points): 68 s on 4 vCPUs (Intel Xeon)."]}}